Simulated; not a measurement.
{"formula": "Ti2GeC", "space_group": "P6_3/mmc", "property": "the elastic constants, and the bulk, shear and Young's moduli, in a hybrid", "method": {"name": "small strains in a hybrid, starting from the crystal as relaxed in r²SCAN0", "program": "dft", "run_in": "r²SCAN0", "as_run": ["The DFT code strained the relaxed crystal in r²SCAN0. Its stresses are corrected for a coarse k-mesh by runs of r²SCAN. r²SCAN has next to no gap there, so a second coarse mesh checks that correction. With unscreened exchange a metal's shear constants may be further off."], "in_general": "The crystal is strained slightly along each independent direction, in the hybrid that relaxed it and its own magnetic order. Each cell's atoms are relaxed on a coarse k-mesh, and r²SCAN's change of stress on a fine one corrects for that, except in a magnetic or correlated insulator, or where a strain nearly closes r²SCAN's gap. The moduli are Hill's means at 0 K. The DFT code relaxes the crystal and each strained cell's atoms, and gives the stresses. Our own scripts combine them and fit the constants.", "caveats": ["Those differ slightly, which adds to the error of any difference between the runs, and can by itself fail a check."]}, "notes": ["The DFT code strained the relaxed crystal in r²SCAN0. Its stresses are corrected for a coarse k-mesh by runs of r²SCAN. r²SCAN has next to no gap there, so a second coarse mesh checks that correction. With unscreened exchange a metal's shear constants may be further off."], "structure": {"cell": {"a": 3.049, "c": 12.924}, "sites": [["Ti", "4f", "1/3", "2/3", 0.5892], ["Ge", "2c", "1/3", "2/3", 0.25], ["C", "2a", 0, 0, 0]], "relaxed_in": "r²SCAN0", "starting_structure": "a calculated one from the Materials Project"}, "values": {"bulk_modulus_in_GPa": 182, "shear_modulus_in_GPa": 124, "Young's_modulus_in_GPa": 303}, "notes_on_the_results": {"notes": ["Elastic constants in GPa (atoms relaxed under strains of about 2%, x along a and y in the plane of a and b): C₁₁ = 329, C₁₂ = 95.3, C₁₃ = 113, C₃₃ = 334, C₄₄ = 141.", "A polycrystal, by Hill's mean: bulk modulus 182 GPa, shear modulus 124 GPa, Young's modulus 303 GPa, Poisson's ratio 0.22.", "With 243 k-points on the coarse mesh in place of 128, the bulk and shear moduli are 181 and 127 GPa, and single strains' stiffnesses move by up to 8%.", "Held at r²SCAN0's lattice and not its own, and with its atoms relaxed, r²SCAN gives a bulk modulus of 182 GPa and a shear modulus of 121 GPa."], "on_the_method": {"caveats": ["With 243 k-points on the coarse mesh in place of 128, the bulk and shear moduli are 181 and 127 GPa, and single strains' stiffnesses move by up to 8%."]}}, "run_times": {"this_calculation": ["r²SCAN relaxation in a fixed cell for the elastic constants, 5 runs (8 atoms, 2,904 k-points): from 12 s (3 steps) to 1.9 min (4 steps) on 16 vCPUs, summing to 4.2 min.", "r²SCAN0 relaxation in a fixed cell for the elastic constants, 4 runs (8 atoms, 128 k-points): from 41 s (3 steps) to 6.0 min (6 steps) on 16 vCPUs, summing to 13 min.", "r²SCAN single point for the elastic constants, 8 runs (8 atoms): from 5 s to 9 s (both of those: 243 k-points) on 4 vCPUs (AMD EPYC), summing to 55 s.", "r²SCAN single point for the elastic constants, 2 runs (8 atoms, 2,904 k-points): 15 s each on 4 vCPUs (AMD EPYC).", "r²SCAN single point for the elastic constants, 2 runs (8 atoms, 2,904 k-points): 17 to 36 s each on 16 vCPUs.", "r²SCAN0 single point for the elastic constants, 4 runs (8 atoms, 243 k-points): 32 to 89 s each on 16 vCPUs, summing to 4.0 min.", "Together these used 5.9 vCPU-hours."]}}